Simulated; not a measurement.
{"material": "amorphous SiO₂/largely crystalline HfO₂ with an oxide layer of 50% La and 50% Ra", "family": "dipole layers between amorphous silica and largely crystalline hafnia", "design": {"dopant": "La", "codopant": "Ra", "share": 50}, "added_cations_1e14_per_cm2": {"La": 3.63, "Ra": 3.63}, "method": "Learned potentials made this structure. NEP89 quenched the two films, and PET-MAD relaxed them, and then, with every mass set to 25 u, melted the middle of the stack at 5000 K, held it at 3200 K for 4.5 ps, cooled it to 1400 K in 9 ps and then to 100 K, and relaxed it. r²SCAN at 500 eV (PAW, Γ point, dipole correction) then relaxed it for up to 12 steps, towards 0.12 eV/Å. Atoms tagged 0 stayed where the potentials put them, and those tagged 2 moved as one body. The undoped stacks' and crystalline oxides' values were calculated beforehand in the DFT code, with the same PAW files. A threshold shift is the vacuum step of a blank, which is the same stack with a layer of HfO₂, less this stack's.", "check_against_measurements": "This method missed its check: for six elements, differences between mean shifts were 0.32 V off, where 0.25 was allowed and predicting no change gives 0.44. That supports a large change's direction, and not its size. The other quantities are unchecked. No measured shift was compared for Ra.", "limits": "There is no silicon channel, gate metal or fixed charge, and the layer was put at the interface by hand. The potentials have no explicit long-range electrostatics. PET-MAD's energies favour large dipoles more than r²SCAN's do, so it probably exaggerates differences between layers. The slab's free faces can set its gap. The melt's height is fixed by an assumed volume for each oxide, which the added thickness mostly repeats.", "note": "This is one small glass. Its step scatters from glass to glass by 0.6 to 1.2 V, depending on the layer, so only the mean of many is a prediction. A state's shares are as the DFT code divides it among the atoms, and another division would give other shares.", "zero_of_the_shifts": "The blank only adds HfO₂ to HfO₂, which should shift nothing, yet its vacuum step lies 0.26 ± 0.05 V from that of the stack with no layer, for an unknown cause. So the zero of these shifts is unsure by about that much, and those from the blank were mostly more negative than the measured ones.", "threshold_shift_of_all_cells_V": {"mean": -1.103, "standard_error": 0.084, "cells": 127, "mean_from_the_stack_with_no_layer": -0.842}, "r2SCAN": {"vacuum_step_hafnia_less_silica_eV": -0.502, "slab_gap_eV": 3.868, "highest_filled_state_shares": {"O": 0.91, "Si": 0.0, "Hf": 0.05, "La": 0.0, "Ra": 0.03}, "lowest_empty_state_shares": {"O": 0.44, "Si": 0.08, "Hf": 0.01, "La": 0.44, "Ra": 0.04}, "threshold_shift_V": -1.124, "largest_force_left_eV_per_angstrom": 0.107, "dopants": {"La": {"effective_coordination_number": 4.37, "oxygen_bond_angstrom": 2.358, "share_of_its_oxygens_on_Si": 0.64, "share_of_its_oxygens_on_Hf": 0.29}, "Ra": {"effective_coordination_number": 5.31, "oxygen_bond_angstrom": 2.767, "share_of_its_oxygens_on_Si": 0.33, "share_of_its_oxygens_on_Hf": 0.61}}, "Si_O_Si_bridges": 43, "oxygens_on_one_Si": 10, "O_O_bonds": 0}, "structure_from_the_learned_potentials": {"cell_angstrom": [10.5, 10.5, 30.0], "elements": "O Si O O O O O O O O O O O Si Si Si O O Si Si O O O O Si Si O Si Si O Si O Si O O O O Si O Si Si O O O Si O O O O O Si O O O O O O O Si O Si O Si O O Si Si Si Si O O O O Hf O O O Hf O O O Hf O O Hf O O Hf Hf O O Hf O O O O Hf O O O O Hf Hf O Hf O Hf Hf O Hf O O O Hf O O Hf O O Hf O O O Hf Hf O Hf O O O O Hf Hf O O Hf O O O O O Hf O O O La Ra La O O La Ra La Ra O O O Ra O O O O", "tags": "100110001110111100110010000011100110110001111101011010011110000111001100121121222111221122211111122121222221211212221121221121112212211221112221111111111111111111", "positions_angstrom": [[8.557, 0.231, 11.424], [8.002, 7.991, 6.088], [7.133, 3.147, 7.459], [7.85, 6.624, 9.558], [1.461, 7.006, 10.387], [8.863, 3.274, 5.551], [6.727, 7.056, 5.701], [1.797, 2.548, 8.538], [8.175, 8.428, 12.435], [5.986, 0.577, 11.997], [1.754, 7.044, 13.084], [3.029, 1.208, 6.624], [3.556, 0.892, 12.615], [7.065, 0.484, 10.782], [9.093, 5.511, 12.764], [5.307, 7.652, 13.631], [7.755, 9.486, 5.426], [6.931, 1.698, 5.202], [8.273, 8.036, 14.03], [4.584, 10.234, 12.192], [6.109, 5.636, 7.834], [7.339, 0.576, 7.562], [0.553, 4.519, 9.507], [2.779, 5.827, 8.439], [5.842, 5.8, 6.247], [6.678, 1.872, 8.329], [9.803, 2.257, 8.007], [6.895, 0.259, 6.004], [5.012, 9.166, 9.467], [4.331, 6.767, 14.501], [0.821, 7.346, 11.841], [10.271, 7.116, 8.219], [10.006, 3.238, 6.688], [4.625, 9.092, 13.3], [5.074, 4.245, 12.641], [5.298, 10.439, 6.006], [5.809, 5.161, 10.337], [6.08, 5.289, 11.957], [10.113, 4.796, 7.134], [2.876, 5.554, 6.84], [8.895, 7.682, 8.877], [7.017, 1.885, 9.924], [7.66, 4.993, 12.195], [6.483, 9.837, 9.794], [9.216, 9.194, 11.473], [1.424, 0.701, 14.201], [8.03, 8.326, 7.672], [2.745, 4.807, 10.883], [1.516, 6.285, 6.255], [8.688, 6.426, 14.109], [2.697, 1.624, 13.885], [4.183, 9.732, 8.171], [9.966, 4.288, 13.284], [0.881, 2.665, 6.039], [4.234, 6.1, 6.116], [9.243, 8.81, 9.93], [0.244, 8.941, 11.978], [4.129, 9.605, 10.768], [1.833, 5.537, 9.766], [3.01, 3.944, 6.646], [10.464, 6.344, 6.795], [6.355, 4.455, 5.432], [4.367, 0.51, 7.209], [9.926, 6.47, 11.778], [0.139, 2.146, 10.632], [6.281, 6.301, 9.266], [2.219, 2.569, 6.958], [7.271, 3.165, 5.846], [0.342, 2.875, 9.256], [5.299, 7.596, 9.352], [9.401, 7.14, 5.789], [5.075, 1.674, 8.112], [9.157, 1.796, 18.927], [9.16, 10.056, 24.37], [5.289, 9.74, 19.496], [1.82, 1.509, 18.923], [5.659, 8.592, 22.977], [8.938, 5.92, 20.684], [2.159, 0.815, 22.79], [2.16, 3.341, 22.978], [7.41, 0.85, 24.746], [7.294, 8.534, 19.328], [2.18, 2.912, 12.975], [7.074, 8.674, 17.429], [7.408, 7.474, 23.267], [3.908, 6.1, 24.738], [8.919, 7.156, 19.163], [7.653, 3.23, 19.17], [2.16, 10.058, 24.372], [3.911, 8.908, 24.798], [9.158, 0.81, 22.787], [5.797, 0.826, 20.613], [7.511, 2.053, 21.122], [7.437, 10.012, 20.788], [2.206, 9.326, 19.491], [7.338, 7.223, 21.184], [0.419, 2.937, 19.144], [3.91, 0.85, 24.742], [2.16, 8.591, 22.979], [3.321, 4.935, 16.613], [5.66, 6.067, 22.785], [2.471, 5.789, 20.697], [3.909, 2.225, 23.271], [9.159, 3.336, 22.982], [5.66, 4.809, 24.367], [7.406, 3.66, 24.797], [3.908, 7.476, 23.268], [1.653, 5.56, 17.471], [7.408, 8.908, 24.793], [3.888, 8.387, 18.853], [3.871, 1.411, 21.014], [0.411, 3.657, 24.797], [0.422, 1.961, 21.089], [5.66, 10.059, 24.37], [9.161, 8.587, 22.979], [0.407, 6.098, 24.747], [9.157, 0.548, 20.641], [5.654, 7.126, 19.112], [9.163, 6.06, 22.786], [1.999, 0.525, 20.659], [2.154, 6.064, 22.788], [3.91, 3.659, 24.796], [9.475, 4.215, 19.85], [0.23, 8.356, 19.364], [0.409, 7.47, 23.272], [7.591, 3.987, 17.35], [5.542, 5.971, 20.755], [9.212, 9.661, 18.97], [0.41, 8.907, 24.798], [7.409, 6.101, 24.738], [7.108, 4.82, 20.286], [2.159, 4.808, 24.37], [7.408, 2.223, 23.272], [0.42, 6.907, 20.909], [4.084, 4.647, 20.726], [0.41, 2.222, 23.271], [5.659, 3.342, 22.976], [2.862, 6.604, 18.906], [0.764, 7.466, 17.662], [1.65, 4.495, 19.41], [5.662, 0.816, 22.79], [9.16, 4.807, 24.37], [0.407, 0.848, 24.742], [6.105, 1.94, 18.932], [3.617, 2.138, 15.053], [3.836, 3.024, 11.136], [3.88, 2.45, 17.568], [10.244, 1.931, 12.92], [3.894, 7.3, 21.168], [0.507, 3.734, 17.289], [2.668, 5.046, 14.195], [8.269, 0.236, 16.564], [9.378, 4.24, 15.748], [1.695, 8.652, 15.306], [0.957, 5.685, 15.557], [6.677, 8.04, 14.472], [9.217, 8.998, 14.841], [5.884, 6.407, 16.658], [3.848, 8.495, 16.971], [0.277, 9.858, 20.958], [9.168, 2.189, 14.886], [5.765, 6.853, 12.299]]}, "structure_after_r2SCAN": {"cell_angstrom": [10.5, 10.5, 30.0], "elements": "O Si O O O O O O O O O O O Si Si Si O O Si Si O O O O Si Si O Si Si O Si O Si O O O O Si O Si Si O O O Si O O O O O Si O O O O O O O Si O Si O Si O O Si Si Si Si O O O O Hf O O O Hf O O O Hf O O Hf O O Hf Hf O O Hf O O O O Hf O O O O Hf Hf O Hf O Hf Hf O Hf O O O Hf O O Hf O O Hf O O O Hf Hf O Hf O O O O Hf Hf O O Hf O O O O O Hf O O O La Ra La O O La Ra La Ra O O O Ra O O O O", "tags": "100110001110111100110010000011100110110001111101011010011110000111001100121121222111221122211111122121222221211212221121221121112212211221112221111111111111111111", "positions_angstrom": [[8.514, 0.163, 11.475], [8.002, 7.991, 6.088], [7.133, 3.147, 7.459], [7.854, 6.613, 9.537], [1.442, 6.936, 10.46], [8.863, 3.274, 5.551], [6.727, 7.056, 5.701], [1.797, 2.548, 8.538], [8.111, 8.372, 12.514], [5.938, 0.548, 11.984], [1.654, 6.919, 13.179], [3.029, 1.208, 6.624], [3.531, 0.777, 12.723], [7.042, 0.446, 10.792], [9.067, 5.417, 12.848], [5.265, 7.515, 13.687], [7.755, 9.486, 5.426], [6.931, 1.698, 5.202], [8.19, 7.942, 14.115], [4.566, 10.157, 12.226], [6.109, 5.636, 7.834], [7.339, 0.576, 7.562], [0.554, 4.507, 9.498], [2.779, 5.827, 8.439], [5.842, 5.8, 6.247], [6.678, 1.872, 8.329], [9.803, 2.257, 8.007], [6.895, 0.259, 6.004], [4.99, 9.141, 9.479], [4.257, 6.662, 14.556], [0.765, 7.244, 11.912], [10.271, 7.116, 8.219], [10.006, 3.238, 6.688], [4.666, 8.973, 13.276], [5.119, 4.057, 12.593], [5.298, 10.439, 6.006], [5.855, 5.122, 10.332], [6.094, 5.157, 11.959], [10.113, 4.796, 7.134], [2.876, 5.554, 6.84], [8.895, 7.682, 8.877], [7.029, 1.843, 9.92], [7.671, 4.855, 12.224], [6.464, 9.81, 9.787], [9.159, 9.109, 11.534], [1.357, 0.622, 14.227], [8.03, 8.326, 7.672], [2.783, 4.734, 10.833], [1.516, 6.285, 6.255], [8.632, 6.34, 14.161], [2.666, 1.519, 13.994], [4.183, 9.732, 8.171], [9.955, 4.22, 13.413], [0.881, 2.665, 6.039], [4.234, 6.1, 6.116], [9.208, 8.779, 9.971], [0.181, 8.833, 12.033], [4.102, 9.585, 10.774], [1.846, 5.503, 9.781], [3.01, 3.944, 6.646], [10.464, 6.344, 6.795], [6.355, 4.455, 5.432], [4.367, 0.51, 7.209], [9.875, 6.36, 11.82], [0.144, 2.138, 10.655], [6.282, 6.28, 9.283], [2.219, 2.569, 6.958], [7.271, 3.165, 5.846], [0.344, 2.86, 9.277], [5.285, 7.57, 9.366], [9.401, 7.14, 5.789], [5.075, 1.674, 8.112], [9.025, 1.67, 19.128], [9.017, 9.872, 24.612], [5.112, 9.611, 19.763], [1.669, 1.367, 19.13], [5.517, 8.408, 23.219], [8.794, 5.773, 20.923], [2.017, 0.631, 23.032], [2.018, 3.157, 23.22], [7.267, 0.665, 24.988], [7.158, 8.41, 19.531], [2.187, 2.843, 13.104], [6.928, 8.621, 17.658], [7.266, 7.29, 23.509], [3.765, 5.916, 24.98], [8.784, 7.027, 19.428], [7.524, 3.097, 19.375], [2.017, 9.874, 24.614], [3.768, 8.724, 25.04], [9.015, 0.626, 23.029], [5.645, 0.706, 20.828], [7.385, 1.906, 21.357], [7.294, 9.889, 20.982], [2.075, 9.183, 19.765], [7.192, 7.073, 21.437], [0.283, 2.811, 19.35], [3.767, 0.666, 24.984], [2.017, 8.406, 23.221], [3.201, 4.864, 16.778], [5.518, 5.882, 23.027], [2.346, 5.627, 20.929], [3.767, 2.041, 23.513], [9.017, 3.152, 23.224], [5.517, 4.625, 24.609], [7.264, 3.476, 25.039], [3.765, 7.292, 23.51], [1.546, 5.461, 17.69], [7.266, 8.724, 25.035], [3.75, 8.248, 19.074], [3.721, 1.29, 21.269], [0.268, 3.473, 25.039], [0.285, 1.826, 21.311], [5.518, 9.875, 24.612], [9.018, 8.403, 23.221], [0.264, 5.914, 24.989], [9.019, 0.414, 20.855], [5.521, 6.996, 19.329], [9.02, 5.875, 23.028], [1.865, 0.4, 20.875], [2.011, 5.88, 23.03], [3.768, 3.475, 25.038], [9.348, 4.07, 20.111], [0.096, 8.223, 19.636], [0.266, 7.286, 23.514], [7.517, 3.864, 17.554], [5.416, 5.85, 20.98], [9.103, 9.537, 19.204], [0.268, 8.723, 25.04], [7.266, 5.917, 24.98], [6.97, 4.689, 20.482], [2.017, 4.624, 24.612], [7.266, 2.038, 23.514], [0.279, 6.756, 21.17], [3.968, 4.513, 20.948], [0.267, 2.038, 23.513], [5.517, 3.158, 23.218], [2.735, 6.459, 19.156], [0.643, 7.349, 17.939], [1.527, 4.35, 19.628], [5.52, 0.632, 23.032], [9.017, 4.623, 24.612], [0.265, 0.663, 24.984], [5.947, 1.844, 19.168], [3.547, 1.969, 15.215], [3.738, 2.889, 11.23], [3.738, 2.365, 17.784], [10.202, 1.883, 13.042], [3.759, 7.137, 21.418], [0.367, 3.66, 17.503], [2.557, 4.995, 14.413], [8.156, 0.176, 16.758], [9.267, 4.138, 15.904], [1.465, 8.531, 15.488], [0.851, 5.639, 15.768], [6.608, 7.888, 14.568], [9.108, 8.901, 14.953], [5.736, 6.328, 16.819], [3.662, 8.343, 17.202], [0.14, 9.728, 21.215], [9.15, 2.115, 15.01], [5.752, 6.694, 12.376]]}, "run_times": ["melt and quench of 2 cells with the learned potential PET-MAD, 64 runs (162 atoms): 2,928 to 5,736 s each on 4 vCPUs (AMD EPYC, Intel Xeon).", "r²SCAN relaxation, 128 runs (162 atoms): 255 to 2,929 s each on 16 vCPUs (AMD EPYC, Intel Xeon).", "HSE06 single point, 4 runs (162 atoms): 498 to 577 s each on 16 vCPUs (AMD EPYC)."]}